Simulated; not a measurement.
{"formula": "MgGaSn2", "space_group": "Cmmm", "property": "optical response and colour of a metal", "method": {"name": "r²SCAN", "program": "dft", "known_error": "In our tests on 21 metals, its reflectance near 633 nm missed the measured one by 4 percentage points in the median, but by 19 to 28 in copper, TiN and AuAl₂, and in an earlier test by 38 in VN."}, "notes": ["The spectrum is that of independent particles, without local fields or spin–orbit coupling. The free electrons' damping isn't calculated, but taken as 0.1 eV. The transitions between bands are smeared by 0.1 eV, and their lifetimes, which would smooth peaks and dips, are left out.", "A reflectance is a flat surface's at normal incidence, and the colour is that of its mirror reflection in daylight. They and ε are means over polarisations. The film is free-standing and has that mean ε, and the sunlight is AM1.5G. The sphere is far smaller than the wavelength, and a value for a range is a mean over photon energy. The dip is the lowest clear local minimum from 390 to 750 nm, and its place is only rough.", "The lowest plasmon is taken as the first energy at which ε₁ rises through zero with an ε₂ under 2, or under 5 if that zero is sharp. The strongest peak of energy loss can lie far higher. Over 8 eV ε₁ often grazes zero, so the plasmon can be many eV wide, and another zero could have counted. Its energy hasn't been tested against measurement.", "The remaining notes are on the crystal's structure and ground state.", "r²SCAN puts grey tin, the reference for Sn, about 0.1 eV per atom too far below white tin, the metal (against the real difference in Mehl et al., arXiv:2010.07168). So a metal's formation energy can be about 0.1 eV too high for each Sn atom, as our fit to measured intermetallics also finds, with a wide scatter. That changes its energy above the hull only where elemental Sn is a competing phase."], "structure": {"cell": {"a": 6.534, "b": 8.477, "c": 3.337}, "sites": [["Mg", "2a", 0, 0, 0], ["Ga", "2b", 0.5, 0, 0], ["Sn", "4f", 0.25, 0.25, 0.5]], "relaxed_in": "r²SCAN", "starting_structure": "a calculated one from the Alexandria database"}, "values": {"unscreened_plasma_energy_of_free_electrons_eV": 9.26, "least_unscreened_plasma_energy_over_polarisations_eV": 8.37, "polarisation_of_plasmon_and_onset": "along a", "lowest_plasmon_eV": 13.2, "interband_onset_eV": null, "reflectance_percent": {"450 nm": 80, "550 nm": 83, "633 nm": 84, "650 nm": 85}, "permittivity_at_633_nm": {"ε1": -34, "ε2": 18}, "dip_in_reflectance": {"wavelength_nm": 470, "reflectance_percent": 80}, "interband_ε2": {"0.5 eV": 91, "0.75 eV": 88, "1 eV": 60, "1.25 eV": 49, "1.5 eV": 34, "2 eV": 17, "3 eV": 11, "5 eV": 1.9}, "plasmonic_quality_−ε1/ε2_at_633_nm": 1.8, "colour_CIELAB": {"L*": 93, "a*": 0, "b*": 2, "C*": 2}, "sunlight_absorbed_by_an_opaque_piece_percent": 15, "daylight_through_a_10_nm_film_percent": 14, "width_of_hyperbolic_range_eV": 0.0, "absorption_of_a_small_sphere_in_water_um2_per_um3": {"400 to 700 nm": 5.9, "700 to 1350 nm": 1.4}, "mean_interband_ε2_from_800_to_2500_nm": 64}, "ground_state": {"method": "r²SCAN", "program": "dft", "energy_above_hull_meV_per_atom": 172, "magnetic_order": "none"}, "notes_on_the_results": {"notes": ["The free electrons' plasma energy is 9.26 eV (9.8 along a, 8.4 along b and 9.5 along c). The plasmon is given for light polarised along a, where the crystal conducts best. With the transitions between bands, the lowest plasmon lies at 13.20 eV, where that polarisation's ε₁ rises through zero and ε₂, with the free electrons' part, is 0.09.", "For light polarised along a, the ε₂ of the transitions between bands is already over 1 at 0.3 eV, the lowest energy that is looked at, so no onset is given. A clear window, in which it stays under 1 just above the plasmon, is looked for only where the plasmon lies under 5 eV.", "At 633 nm, by axis, ε is −43 + 15i along a, −17 + 25i along b and −41 + 15i along c. Depending on the polarisation, it reflects 91% along a, 71% along b and 90% along c, a contrast of 19 points by the unrounded values.", "The absorption of a small sphere of it in water has no strong, clear peak between 0.5 and 5 eV, but rises to 51 μm² per μm³ by 5 eV. The sphere's plasmon needs ε₁ near −3.5 and a small ε₂."]}, "run_times": {"this_property": ["r²SCAN single point with independent-particle optics (4 atoms, 640 k-points, 160-point k-mesh for the optics, 54 bands, k·p interpolation between the k-points): 67 s on 4 vCPUs (Intel Xeon)."]}}